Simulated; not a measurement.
{"formula": "Zr6Co2Ir", "space_group": "Immm", "property": "magnetic ground state among collinear orders", "method": {"name": "r²SCAN", "program": "dft", "known_error": "On metals of V to Ni other than oxides and halides in our tests, it told rightly whether a magnet has a net moment or is an antiferromagnet in 82 of 96, made strong magnets' net moments 14% too large on average, and gave moments to 13 of 22 that have no magnetic order. Its competing phases and elements may have used any of our builds. Put on one zero, their energies agreed within 0.13 meV per atom in nine of ten, but about one magnetic run in fifty ended in another state."}, "notes": ["The values leave out spin–orbit coupling.", "r²SCAN puts the magnetic metals Cr, Fe and Co too low in energy beside many of their compounds, so one that has been made can seem unstable, most of all where that element is among its competing phases."], "values": {"magnetic_order": "none", "kind_of_order_is_decided_in_this_method": true, "net_moment_μB_per_formula_unit": 0.0}, "structure": {"cell": {"a": 8.64, "b": 8.681, "c": 9.106}, "sites": [["Zr", "8l", 0, 0.308, 0.2376], ["Zr", "8m", 0.1986, 0, 0.1703], ["Zr", "8n", 0.2914, 0.319, 0], ["Co", "4g", 0, 0.1544, 0], ["Co", "4i", 0, 0, 0.3652], ["Ir", "2b", 0, 0.5, 0.5], ["Ir", "2d", 0.5, 0, 0.5]], "relaxed_in": "r²SCAN", "starting_structure": "a calculated one from the Alexandria database"}, "ground_state": {"method": "r²SCAN", "program": "dft", "energy_above_hull_meV_per_atom": 51}, "notes_on_the_results": {"notes": ["No lower state came from starting with parallel or opposed spins."]}}